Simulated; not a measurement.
{"material": "amorphous SiO₂/largely crystalline HfO₂ with an oxide layer of 75% B and 25% P", "family": "dipole layers between amorphous silica and largely crystalline hafnia", "design": {"dopant": "P", "codopant": "B", "share": 75}, "added_cations_1e14_per_cm2": {"B": 5.44, "P": 1.81}, "method": "Learned potentials made this structure. NEP89 quenched the two films, and PET-MAD relaxed them, and then, with every mass set to 25 u, melted the middle of the stack at 5000 K, held it at 3200 K for 4.5 ps, cooled it to 1400 K in 9 ps and then to 100 K, and relaxed it. r²SCAN at 500 eV (PAW, Γ point, dipole correction) then relaxed it for up to 12 steps, towards 0.12 eV/Å. Atoms tagged 0 stayed where the potentials put them, and those tagged 2 moved as one body. The undoped stacks' and crystalline oxides' values were calculated beforehand in the DFT code, with the same PAW files. A threshold shift is the vacuum step of a blank, which is the same stack with a layer of HfO₂, less this stack's. In trials with P alone, no chain of bonds joined the silica to the hafnia in 3 of 16 cells. The shift of such a cell is that of two separate faces with the oxide between them, and not of a bonded gate stack.", "check_against_measurements": "This method missed its check: for six elements, differences between mean shifts were 0.32 V off, where 0.25 was allowed and predicting no change gives 0.44. That supports a large change's direction, and not its size. The other quantities are unchecked. No measured shift was compared for B. No measured shift was compared for P.", "limits": "There is no silicon channel, gate metal or fixed charge, and the layer was put at the interface by hand. The potentials have no explicit long-range electrostatics. PET-MAD's energies favour large dipoles more than r²SCAN's do, so it probably exaggerates differences between layers. The slab's free faces can set its gap. The melt's height is fixed by an assumed volume for each oxide, which the added thickness mostly repeats.", "note": "This is one small glass. Its step scatters from glass to glass by 0.6 to 1.2 V, depending on the layer, so only the mean of many is a prediction. A state's shares are as the DFT code divides it among the atoms, and another division would give other shares.", "zero_of_the_shifts": "The blank only adds HfO₂ to HfO₂, which should shift nothing, yet its vacuum step lies 0.26 ± 0.05 V from that of the stack with no layer, for an unknown cause. So the zero of these shifts is unsure by about that much, and those from the blank were mostly more negative than the measured ones.", "threshold_shift_of_all_cells_V": {"mean": -0.31, "standard_error": 0.099, "cells": 124, "mean_from_the_stack_with_no_layer": -0.061}, "r2SCAN": {"vacuum_step_hafnia_less_silica_eV": 0.433, "slab_gap_eV": 3.708, "highest_filled_state_shares": {"O": 0.96, "Si": 0.0, "Hf": 0.04, "B": 0.0, "P": 0.0}, "lowest_empty_state_shares": {"O": 0.56, "Si": 0.12, "Hf": 0.29, "B": 0.02, "P": 0.0}, "threshold_shift_V": -1.85, "largest_force_left_eV_per_angstrom": 0.103, "dopants": {"B": {"effective_coordination_number": 2.97, "oxygen_bond_angstrom": 1.37, "share_of_its_oxygens_on_Si": 0.35, "share_of_its_oxygens_on_Hf": 0.53}, "P": {"effective_coordination_number": 3.94, "oxygen_bond_angstrom": 1.538, "share_of_its_oxygens_on_Si": 0.12, "share_of_its_oxygens_on_Hf": 0.75}}, "Si_O_Si_bridges": 42, "oxygens_on_one_Si": 12, "O_O_bonds": 0}, "structure_from_the_learned_potentials": {"cell_angstrom": [10.5, 10.5, 29.0], "elements": "O O O O O O Si O O O O O Si Si O O Si O O Si O O Si Si O O O Si O Si Si O O O O O Si O O O Si O O Si Si Si O Si Si Si Si Si O O Si Si O O O O O Si O O Si O O O O O O O Hf O Hf Hf O Hf Hf Hf O Hf O O O O O O O Hf Hf O Hf Hf O O O O Hf O O O Hf O O O O Hf O O O O O Hf O O O Hf Hf Hf O Hf O O O Hf Hf O O O O O O O O O O Hf Hf O O O Hf O B O P B O O O O O B O P O O B O O B O B O O", "tags": "1101110100001111010000111111010101100110101000101111100111111001100000012111212122221221212121112122112121121112211121111222212211221222212111221111111111111111111111", "positions_angstrom": [[8.206, 1.789, 11.758], [2.273, 7.883, 11.622], [5.738, 10.232, 6.257], [3.167, 3.133, 11.595], [2.575, 5.49, 12.535], [4.224, 0.65, 10.803], [6.43, 6.566, 7.485], [0.562, 4.233, 11.362], [1.25, 0.537, 7.37], [0.655, 1.933, 5.25], [3.642, 8.702, 6.695], [6.142, 5.999, 9.007], [7.474, 9.635, 12.93], [4.834, 6.345, 9.938], [10.054, 1.334, 9.056], [6.31, 10.307, 12.088], [0.728, 7.141, 7.886], [2.236, 1.794, 9.43], [9.621, 7.134, 5.34], [8.644, 1.46, 8.224], [10.139, 5.967, 7.644], [3.02, 0.403, 5.577], [4.683, 3.813, 11.532], [9.722, 8.046, 11.96], [8.134, 6.702, 14.598], [6.928, 9.005, 14.314], [9.678, 4.995, 13.452], [1.96, 4.043, 12.158], [0.461, 9.756, 5.144], [3.336, 6.921, 12.351], [0.999, 1.764, 8.407], [4.341, 4.855, 10.311], [2.16, 6.698, 7.234], [1.067, 7.345, 9.425], [4.988, 4.232, 13.075], [4.944, 6.432, 6.771], [1.363, 0.512, 5.754], [7.78, 2.449, 9.209], [8.187, 8.542, 12.004], [7.773, 0.113, 7.998], [3.247, 0.505, 9.53], [8.379, 9.39, 5.828], [8.696, 0.204, 13.427], [7.14, 9.61, 6.885], [4.124, 10.233, 6.635], [3.674, 7.267, 7.406], [3.916, 9.68, 12.957], [10.28, 2.947, 6.235], [9.221, 5.539, 14.905], [7.731, 8.07, 15.36], [1.47, 8.542, 10.41], [7.592, 2.92, 10.738], [8.406, 4.279, 11.13], [0.056, 8.493, 7.291], [9.87, 8.713, 5.838], [4.793, 0.344, 12.293], [0.054, 9.072, 11.012], [9.715, 6.544, 11.372], [6.0, 3.013, 11.002], [3.57, 4.533, 15.737], [10.399, 8.149, 13.426], [9.252, 5.818, 6.287], [8.962, 2.128, 6.773], [4.718, 6.988, 11.454], [9.681, 5.001, 11.823], [9.746, 4.379, 5.644], [3.961, 7.389, 9.001], [6.796, 8.162, 7.548], [7.65, 5.815, 6.693], [4.055, 0.388, 8.128], [0.745, 3.134, 7.55], [2.298, 9.713, 9.717], [5.226, 6.64, 22.325], [8.139, 9.053, 19.016], [3.674, 2.213, 19.717], [4.656, 2.992, 14.659], [5.226, 2.756, 23.799], [2.608, 0.215, 16.597], [3.476, 4.052, 23.429], [8.622, 2.945, 17.3], [1.726, 2.757, 23.801], [6.977, 9.303, 23.426], [10.476, 0.273, 22.04], [6.976, 2.802, 21.844], [0.312, 9.892, 19.199], [5.229, 8.008, 23.796], [5.226, 10.448, 23.851], [0.451, 3.088, 15.682], [3.474, 2.801, 21.844], [0.27, 9.502, 14.786], [3.476, 9.302, 23.426], [9.312, 1.144, 17.487], [6.974, 4.052, 23.428], [10.486, 5.269, 19.572], [3.641, 0.391, 18.446], [2.439, 3.834, 19.08], [3.476, 0.274, 22.037], [3.15, 1.935, 15.625], [8.724, 6.638, 22.326], [10.48, 8.053, 21.84], [1.801, 1.529, 20.256], [8.619, 1.109, 20.18], [10.476, 9.3, 23.428], [9.792, 3.457, 18.824], [3.477, 5.525, 22.039], [4.438, 2.84, 17.776], [5.356, 1.25, 20.276], [1.726, 6.638, 22.324], [6.102, 2.795, 16.048], [10.209, 6.881, 18.03], [8.674, 5.712, 20.173], [8.727, 8.007, 23.797], [8.726, 10.449, 23.856], [6.982, 10.4, 19.833], [0.907, 5.033, 17.488], [4.346, 9.492, 16.727], [10.477, 2.8, 21.846], [9.725, 8.934, 17.958], [2.265, 3.442, 17.065], [3.55, 5.521, 19.67], [1.558, 1.66, 17.655], [5.227, 1.389, 22.326], [3.477, 8.052, 21.842], [1.726, 5.198, 23.852], [5.226, 5.198, 23.853], [6.681, 4.932, 19.869], [1.726, 1.388, 22.328], [8.728, 2.758, 23.801], [5.419, 5.98, 16.121], [5.323, 6.389, 20.228], [8.722, 5.198, 23.855], [6.975, 5.524, 22.039], [1.684, 6.197, 20.178], [6.98, 8.053, 21.841], [1.726, 8.007, 23.795], [6.979, 0.276, 22.038], [1.727, 10.448, 23.854], [0.018, 1.297, 19.306], [10.475, 4.052, 23.43], [5.284, 9.086, 19.206], [6.179, 0.4, 17.904], [6.734, 5.781, 18.095], [8.728, 1.39, 22.329], [10.474, 5.525, 22.041], [3.308, 8.909, 13.887], [2.393, 9.432, 14.757], [0.477, 2.409, 14.342], [0.233, 6.091, 16.996], [9.607, 2.421, 13.57], [4.86, 1.556, 13.335], [3.522, 7.548, 13.836], [3.651, 5.858, 17.702], [6.835, 3.137, 18.27], [8.833, 1.469, 12.891], [4.868, 3.983, 20.013], [4.92, 10.011, 18.068], [9.057, 8.919, 15.858], [1.533, 3.146, 13.494], [5.752, 2.872, 17.395], [0.898, 9.542, 16.674], [10.48, 6.299, 15.674], [4.208, 5.505, 16.517], [6.961, 7.671, 16.704], [6.36, 6.473, 17.019], [0.796, 0.92, 14.427], [8.657, 4.41, 15.903]]}, "structure_after_r2SCAN": {"cell_angstrom": [10.5, 10.5, 29.0], "elements": "O O O O O O Si O O O O O Si Si O O Si O O Si O O Si Si O O O Si O Si Si O O O O O Si O O O Si O O Si Si Si O Si Si Si Si Si O O Si Si O O O O O Si O O Si O O O O O O O Hf O Hf Hf O Hf Hf Hf O Hf O O O O O O O Hf Hf O Hf Hf O O O O Hf O O O Hf O O O O Hf O O O O O Hf O O O Hf Hf Hf O Hf O O O Hf Hf O O O O O O O O O O Hf Hf O O O Hf O B O P B O O O O O B O P O O B O O B O B O O", "tags": "1101110100001111010000111111010101100110101000101111100111111001100000012111212122221221212121112122112121121112211121111222212211221222212111221111111111111111111111", "positions_angstrom": [[8.155, 1.76, 11.652], [2.244, 7.918, 11.604], [5.738, 10.232, 6.257], [3.105, 3.154, 11.47], [2.47, 5.484, 12.455], [4.12, 0.62, 10.824], [6.43, 6.566, 7.485], [0.482, 4.266, 11.242], [1.25, 0.537, 7.37], [0.655, 1.933, 5.25], [3.642, 8.702, 6.695], [6.142, 5.999, 9.007], [7.386, 9.634, 12.785], [4.825, 6.345, 9.938], [10.052, 1.338, 9.053], [6.245, 10.389, 11.994], [0.728, 7.141, 7.886], [2.231, 1.787, 9.414], [9.621, 7.134, 5.34], [8.644, 1.46, 8.224], [10.139, 5.967, 7.644], [3.02, 0.403, 5.577], [4.624, 3.811, 11.471], [9.598, 8.045, 11.83], [7.897, 6.651, 14.47], [6.783, 8.978, 14.119], [9.575, 5.03, 13.337], [1.88, 4.036, 12.037], [0.461, 9.756, 5.144], [3.266, 6.904, 12.336], [0.999, 1.764, 8.407], [4.313, 4.854, 10.241], [2.16, 6.698, 7.234], [1.065, 7.319, 9.422], [4.893, 4.253, 13.002], [4.944, 6.432, 6.771], [1.363, 0.512, 5.754], [7.747, 2.464, 9.145], [8.075, 8.586, 11.792], [7.773, 0.113, 7.998], [3.215, 0.482, 9.517], [8.379, 9.39, 5.828], [8.647, 0.175, 13.318], [7.14, 9.61, 6.885], [4.124, 10.233, 6.635], [3.674, 7.267, 7.406], [3.928, 9.675, 13.024], [10.28, 2.947, 6.235], [9.026, 5.523, 14.782], [7.512, 8.034, 15.213], [1.431, 8.544, 10.389], [7.524, 2.914, 10.677], [8.32, 4.279, 11.051], [0.056, 8.493, 7.291], [9.87, 8.713, 5.838], [4.724, 0.354, 12.307], [-0.001, 9.07, 10.938], [9.595, 6.553, 11.221], [5.937, 2.994, 10.947], [3.328, 4.586, 15.521], [10.181, 8.12, 13.326], [9.252, 5.818, 6.287], [8.962, 2.128, 6.773], [4.667, 6.967, 11.455], [9.597, 5.021, 11.717], [9.746, 4.379, 5.644], [3.961, 7.389, 9.001], [6.796, 8.162, 7.548], [7.65, 5.815, 6.693], [4.055, 0.388, 8.128], [0.745, 3.134, 7.55], [2.249, 9.699, 9.657], [4.88, 6.593, 22.185], [7.812, 9.111, 18.825], [3.325, 2.226, 19.601], [4.495, 3.04, 14.618], [4.879, 2.709, 23.658], [2.287, 0.336, 16.406], [3.129, 4.005, 23.288], [8.202, 2.981, 17.172], [1.38, 2.71, 23.66], [6.63, 9.256, 23.286], [10.13, 0.226, 21.9], [6.629, 2.756, 21.704], [-0.027, 9.992, 19.016], [4.882, 7.961, 23.656], [4.879, 10.402, 23.71], [0.39, 3.331, 15.456], [3.127, 2.754, 21.703], [0.029, 9.519, 14.662], [3.129, 9.256, 23.286], [8.992, 1.237, 17.277], [6.627, 4.005, 23.288], [10.137, 5.286, 19.476], [3.327, 0.461, 18.237], [2.087, 3.85, 19.013], [3.129, 0.228, 21.896], [2.978, 2.011, 15.469], [8.377, 6.592, 22.186], [10.133, 8.006, 21.699], [1.458, 1.525, 20.106], [8.284, 1.114, 20.015], [10.13, 9.253, 23.287], [9.402, 3.506, 18.682], [3.13, 5.478, 21.899], [4.125, 2.928, 17.664], [4.996, 1.219, 20.133], [1.379, 6.592, 22.184], [5.92, 2.897, 16.055], [9.878, 6.923, 17.94], [8.32, 5.747, 20.043], [8.38, 7.96, 23.657], [8.379, 10.402, 23.715], [6.647, 10.429, 19.686], [0.581, 5.07, 17.432], [4.071, 9.665, 16.459], [10.13, 2.753, 21.706], [9.418, 8.972, 17.817], [2.034, 3.587, 16.966], [3.202, 5.534, 19.572], [1.276, 1.788, 17.479], [4.88, 1.342, 22.185], [3.13, 8.005, 21.701], [1.379, 5.151, 23.711], [4.879, 5.152, 23.712], [6.338, 4.955, 19.733], [1.379, 1.342, 22.188], [8.381, 2.711, 23.661], [5.058, 6.147, 16.008], [4.976, 6.41, 20.061], [8.376, 5.151, 23.714], [6.628, 5.478, 21.898], [1.338, 6.218, 20.048], [6.633, 8.006, 21.7], [1.379, 7.96, 23.655], [6.632, 0.23, 21.898], [1.38, 10.401, 23.713], [-0.308, 1.392, 19.144], [10.128, 4.005, 23.29], [4.977, 9.128, 18.903], [5.872, 0.529, 17.73], [6.423, 5.79, 17.922], [8.381, 1.343, 22.189], [10.127, 5.478, 21.9], [3.163, 8.906, 13.837], [2.123, 9.435, 14.539], [0.386, 2.463, 14.246], [-0.077, 6.129, 16.932], [9.526, 2.417, 13.454], [4.795, 1.602, 13.297], [3.398, 7.54, 13.815], [3.262, 5.737, 17.538], [6.486, 3.188, 18.305], [8.777, 1.454, 12.79], [4.518, 4.004, 19.926], [4.623, 10.121, 17.829], [8.822, 8.898, 15.706], [1.447, 3.017, 13.272], [5.453, 2.945, 17.386], [0.639, 9.554, 16.53], [10.208, 6.33, 15.6], [3.894, 5.555, 16.352], [6.707, 7.71, 16.549], [6.051, 6.543, 16.89], [0.636, 0.986, 14.546], [8.442, 4.349, 15.709]]}, "run_times": ["melt and quench of 2 cells with the learned potential PET-MAD, 64 runs (166 atoms): 1,981 to 5,864 s each on 4 vCPUs (AMD EPYC, Intel Xeon).", "r²SCAN relaxation, 127 runs (166 atoms): 99 to 917 s each on 16 vCPUs (AMD EPYC, Intel Xeon).", "HSE06 single point, 4 runs (166 atoms): 399 to 1,049 s each on 16 vCPUs (AMD EPYC, Intel Xeon)."]}